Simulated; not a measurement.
{"formula": "YAuS2", "space_group": "P6_3/mmc", "property": "phonon spectrum", "method": {"name": "harmonic phonons by finite displacements in r²SCAN+rVV10", "program": "Our DFT code for the forces and phonopy 4.13 for the interpolation, with our own scripts for the force constants and sums", "known_error": "In our tests of r²SCAN, 11 of 136 crystals with a measured structure had an imaginary mode, and in 7 crystals whose lowest mode was at 20i to 73i cm⁻¹, VASP's lay within 9 cm⁻¹ of it."}, "notes": ["The force constants are from frozen waves at 4 distinct wavevectors, on a superlattice that is at least 8 Å across.", "The LO–TO splitting is from Born charges and ε∞ found by perturbation theory in our DFT code with r²SCAN.", "The zone's boundary is listed only where a wave doubles the cell.", "The dispersion's lines are in the reciprocal axes of the conventional cell, and run from Γ up to the wave that doubles the primitive cell. A point with * is interpolated, which is least sure for the lowest branches, and can make a real mode imaginary. At ζ = 0 the longitudinal modes have their shift for that direction. On a superlattice under 10 Å across, a low mode with * can be off by half or more, as one was in our test of HfVGe.", "A negative frequency is an imaginary one.", "The values leave out spin–orbit coupling.", "The remaining notes are on the crystal's structure and ground state.", "The gap in r²SCAN+rVV10 is typically 20 to 30% too narrow, by our tests.", "With spin–orbit coupling a gap in r²SCAN+rVV10 is usually too narrow, so it needn't be nearer the real one than the gap without."], "caution": "Some of these results are doubtful; see the notes after them.", "values": {"has_imaginary_modes": true, "most_imaginary_frequency_cm-1": -12, "most_imaginary_at": "Γ", "highest_frequency_cm-1": 409, "optical_frequencies_at_gamma_cm-1": [-12, -12, 47, 47, 64, 64, 103, 155, 170, 201, 201, 212, 212, 214, 214, 222, 222, 374, 402, 405, 409], "frequencies_at_zone_boundary_cm-1": {"A": [-5, -5, -5, -5, 56, 56, 56, 56, 66, 66, 171, 171, 205, 205, 205, 205, 219, 219, 219, 219, 401, 401, 408, 408], "M": [23, 34, 35, 40, 41, 63, 76, 85, 87, 93, 203, 205, 206, 217, 220, 227, 228, 241, 250, 261, 377, 378, 390, 396], "L": [25, 25, 40, 40, 54, 54, 81, 81, 89, 89, 204, 204, 210, 210, 225, 225, 234, 234, 257, 257, 378, 378, 393, 393]}, "dispersion_cm-1": {"(ζ, 0, 0)": {"ζ = 0": [-12, -12, 0, 0, 0, 47, 47, 64, 66, 103, 155, 170, 201, 201, 212, 212, 214, 214, 222, 303, 374, 402, 405, 409], "ζ = 1/8*": [14, 25, 33, 39, 45, 46, 59, 70, 88, 107, 146, 159, 194, 206, 208, 217, 220, 227, 232, 300, 373, 398, 400, 407], "ζ = 1/4*": [26, 36, 36, 40, 44, 67, 81, 84, 117, 130, 141, 144, 192, 207, 217, 221, 231, 231, 254, 289, 373, 390, 392, 403], "ζ = 3/8*": [30, 33, 36, 39, 42, 75, 83, 84, 86, 108, 183, 185, 199, 214, 220, 225, 230, 238, 256, 273, 374, 383, 390, 399], "ζ = 1/2": [23, 34, 35, 40, 41, 63, 76, 85, 87, 93, 203, 205, 206, 217, 220, 227, 228, 241, 250, 261, 377, 378, 390, 396]}, "(ζ, ζ, 0)": {"ζ = 0": [-12, -12, 0, 0, 0, 47, 47, 64, 66, 103, 155, 170, 201, 201, 212, 212, 214, 214, 222, 303, 374, 402, 405, 409], "ζ = 1/6*": [28, 36, 36, 39, 44, 82, 85, 90, 115, 129, 143, 144, 197, 212, 213, 224, 232, 242, 252, 282, 373, 387, 391, 401], "ζ = 1/4*": [26, 30, 35, 38, 41, 63, 81, 89, 131, 133, 165, 170, 214, 223, 225, 234, 235, 240, 244, 255, 375, 380, 390, 396], "ζ = 1/3*": [-2, 26, 36, 36, 39, 52, 81, 81, 160, 160, 164, 164, 225, 227, 227, 229, 235, 237, 237, 241, 377, 377, 393, 393], "ζ = 1/2": [23, 34, 35, 40, 41, 63, 76, 85, 87, 93, 203, 205, 206, 217, 220, 227, 228, 241, 250, 261, 377, 378, 390, 396]}, "(0, 0, ζ)": {"ζ = 0": [-12, -12, 0, 0, 0, 47, 47, 64, 64, 103, 155, 181, 201, 201, 212, 212, 214, 214, 222, 222, 400, 402, 405, 409], "ζ = 1/8*": [-11, -11, 0, 0, 17, 48, 48, 64, 64, 100, 157, 180, 201, 201, 211, 211, 215, 215, 222, 222, 400, 402, 406, 409], "ζ = 1/4*": [-9, -9, -1, -1, 34, 49, 49, 62, 62, 92, 161, 179, 202, 202, 209, 209, 216, 216, 221, 221, 400, 402, 406, 409], "ζ = 3/8*": [-7, -7, -3, -3, 51, 52, 52, 59, 59, 80, 167, 176, 203, 203, 207, 207, 218, 218, 220, 220, 400, 401, 407, 408], "ζ = 1/2": [-5, -5, -5, -5, 56, 56, 56, 56, 66, 66, 171, 171, 205, 205, 205, 205, 219, 219, 219, 219, 401, 401, 408, 408]}}, "density_of_states": {"bin_width_cm-1": 25, "percent_of_modes": [2, 18, 6, 9, 5, 3, 4, 4, 12, 14, 5, 1, 0, 0, 1, 14, 2], "percent_imaginary": "<0.1"}, "mean_frequency_cm-1": null, "zero_point_energy_meV_per_atom": null, "vibrational_entropy_J_per_K_mol_atoms": null, "isochoric_heat_capacity_J_per_K_mol_atoms": null}, "structure": {"cell": {"a": 4.061, "c": 14.715}, "sites": [["Y", "2a", 0, 0, 0], ["Au", "2c", "1/3", "2/3", 0.25], ["S", "4f", "1/3", "2/3", 0.0951]], "relaxed_in": "r²SCAN+rVV10", "starting_structure": "a calculated one, made by putting other elements into a structure from the Materials Project or the Crystallography Open Database and relaxing it with the learned potential PET-OMat"}, "ground_state": {"method": "r²SCAN+rVV10", "program": "our DFT code", "energy_above_hull_meV_per_atom": 79, "magnetic_order": "none"}, "notes_on_the_results": {"notes": ["There are imaginary modes at 2 of the 4 wavevectors that were calculated. The lowest calculated mode is 12i cm⁻¹ at Γ. It has 58% of its kinetic energy on Y and 42% on S, and moves the atoms mostly perpendicular to c. So the crystal would probably distort at 0 K, unless zero-point motion prevents it. Heat can make such a structure stable, which harmonic phonons can't show.", "The optical frequencies at Γ are without the shift of the longitudinal modes, which takes none above the highest.", "The sums over the modes don't count as values, since they need every mode to be real. With every imaginary mode taken as a real one of the same size, the sums over the zone give a mean frequency of 182 cm⁻¹, a zero-point energy of 33.8 meV per atom, and at 298 K an entropy of 36.8 and a heat capacity of 22.9 J/(K·mol of atoms). The lowest gap in the spectrum runs from 303 to 373 cm⁻¹.", "The remaining notes are on the crystal's structure and ground state.", "Another structure of this formula, one built by analogy with a form of YCuS₂, in space group Pnma, lies 38 meV per atom below the crystal."]}, "run_times": {"this_property": ["Our DFT code, r²SCAN+rVV10 single point (8 atoms, 256 k-points): 14 s on 4 vCPUs (AMD EPYC).", "Our DFT code, r²SCAN+rVV10 single point, 17 runs: from 11 s (8 atoms, 256 k-points) to 27 s (16 atoms, 128 k-points) on 16 vCPUs (AMD EPYC), summing to 5.6 min.", "Our DFT code, r²SCAN DFPT permittivity and Born charges with their ground state (8 atoms, 98 k-points, further k-points of its own for the field's response): 45 s on 4 vCPUs (AMD EPYC).", "phonopy, phonon spectrum and thermal properties from given force constants (8 atoms): 2 s on 4 vCPUs (AMD EPYC).", "phonopy, phonon density of states from given force constants (8 atoms): 2 s on 4 vCPUs (AMD EPYC).", "phonopy, phonon dispersion from given force constants (8 atoms): 1 s on 4 vCPUs (AMD EPYC).", "Together these used 93 vCPU-minutes."]}}